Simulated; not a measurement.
{"material": "amorphous Ti₆₆Ta₁₉Hf₁₅ oxide", "family": "optical oxide films and glasses", "design": {"base": "Ti", "second": "Ta", "second_percent": 19, "third": "Hf", "third_percent": 15, "fourth": null, "fourth_percent": 0}, "nominal_atomic_percent": {"Hf": 4.85, "O": 67.69, "Ta": 6.14, "Ti": 21.32}, "method": "One cell of this glass, which learned potentials quenched from the melt and DFT then relaxed. One cell's values scatter about the glass's. Springs kept the hot anions from pairing. So fast a quench leaves more disorder than a real glass has, and the composition may really crystallise or unmix. VASP then calculated the cells in r²SCAN+rVV10 at one k-point, without spin. A cell counts as relaxed if no force is over 0.15 eV/Å. A learned potential proposes how the ions follow a strain or a field, and directions in which it slides are pinned. That can leave one cell's modulus a fifth too high. The moduli are Voigt's averages, an upper bound. Neighbours are counted within 1.32 times the cation's usual distance to its three nearest anions, and their means are over the cations. The mean bond length averages each kind of bond's median. The formation energy is from the elements' crystals and molecules, whose runs had their own cutoff and k-meshes, with no correction. The electrons' responses are plain r²SCAN's. The spectrum is of independent electrons on a finer mesh, with the empty bands raised by HSE06's shift. Tauc's line is fitted where α is 30,000 to 200,000 per cm, and no gap is given where it ends well below the cells' lowest transitions. The index is at 633 nm, from ε∞ in a finite field, with that spectrum's dispersion.", "check_against_measurements": {"summary": "Against measurements on dense films and bulk glasses of oxides and oxynitrides, this method's mean error, and its root-mean-square error in a change, were: density 1% low and 5% (45 cases); Young's modulus 18% low and 21% (29 cases); index 1% high and 3% (34 cases); dielectric constant κ 3% low and 37% (76 cases); Tauc gap 13% low and 23% (31 cases, and 1 with no value). Over amorphous materials of all sorts, they were 1% high and 2% for 50 bond lengths, and 1% high and 13% for 53 coordination numbers. No formation energy or thermal conductivity was compared.", "properties": {"density": {"bar": "met", "least_change_taken_as_resolved": "12%"}, "Young's modulus": {"bar": "missed, with an error in a change of 21% (23% among films), against a bar of 11% and 64% for predicting no change", "least_change_taken_as_resolved": "26%"}, "refractive index": {"bar": "missed, with an error in a change of 4.1% among films, against a bar of 3.5% and 19% for predicting no change", "least_change_taken_as_resolved": "7%"}, "dielectric constant κ": {"bar": "missed, with an error in a change of 37% (45% among films), against a bar of 15% and 90% for predicting no change", "least_change_taken_as_resolved": "57%"}, "Tauc gap": {"bar": "missed, with an error in a change of 23%, against a bar of 9% and 39% for predicting no change", "least_change_taken_as_resolved": "26%"}, "mean bond length": {"bar": "missed, with an error in a change of 2.7% among films, against a bar of 2% and 22% for predicting no change", "least_change_taken_as_resolved": "4%"}, "mean coordination number": {"bar": "missed, with an error in a change of 13% (15% among films), against a bar of 10% and 69% for predicting no change", "least_change_taken_as_resolved": "17%"}}}, "atoms_in_the_cell": {"Hf": 5, "O": 67, "Ta": 6, "Ti": 21}, "density_g_per_cm3": 5.671, "youngs_modulus_gpa": 121.831, "mean_coordination": 5.688, "mean_bond_length_angstrom": 1.967, "formation_energy_ev_per_atom": -3.306, "static_dielectric_constant": 26.089, "refractive_index": 2.281, "tauc_gap_ev": 4.222, "bulk_modulus_gpa": 103.807, "shear_modulus_gpa": 46.7, "electronic_dielectric_constant": 4.936, "hse06_gap_between_levels_at_gamma_ev": 4.079, "failures": [], "structure_from_the_learned_potential": {"cubic_cell_side_angstrom": 10.606, "positions_angstrom": {"Hf": [[5.73, 7.619, 10.426], [0.26, 1.998, 0.432], [5.169, 2.261, 8.107], [3.065, 0.278, 6.305], [2.744, 0.656, 3.053]], "O": [[7.811, 10.145, 5.906], [1.473, 6.296, 0.781], [1.015, 3.866, 1.113], [9.629, 9.142, 4.356], [3.913, 6.981, 4.819], [6.726, 0.03, 2.954], [1.397, 7.754, 8.349], [8.722, 3.983, 5.93], [6.647, 1.932, 1.249], [6.192, 8.486, 7.528], [4.448, 4.099, 7.448], [4.083, 6.234, 10.589], [2.536, 4.734, 8.938], [3.73, 8.896, 6.675], [5.193, 0.434, 7.068], [5.11, 3.795, 4.497], [6.532, 9.448, 0.545], [7.533, 4.905, 0.673], [0.863, 1.042, 2.252], [0.757, 5.526, 7.05], [3.384, 2.442, 2.502], [4.926, 0.889, 9.96], [10.074, 8.442, 9.964], [4.24, 8.808, 9.671], [10.226, 8.465, 1.858], [3.112, 1.719, 4.818], [0.294, 3.235, 9.431], [2.359, 10.199, 8.372], [6.317, 5.849, 6.032], [0.665, 3.086, 6.624], [5.321, 3.62, 9.727], [6.54, 2.973, 6.599], [1.077, 0.288, 5.735], [9.35, 0.836, 3.92], [4.117, 6.708, 7.732], [2.636, 4.309, 5.558], [7.512, 2.825, 3.795], [8.986, 6.84, 7.795], [2.239, 1.449, 10.562], [2.802, 5.026, 2.878], [9.005, 10.557, 1.428], [8.226, 4.095, 8.654], [9.236, 2.552, 1.523], [7.864, 7.383, 0.093], [7.12, 1.474, 8.406], [5.08, 4.424, 1.818], [3.164, 1.999, 7.533], [7.995, 7.911, 2.998], [1.07, 6.941, 3.308], [10.193, 9.327, 7.23], [3.411, 9.857, 4.461], [1.364, 7.991, 5.63], [6.128, 8.493, 4.824], [9.333, 1.394, 6.886], [7.972, 9.736, 9.082], [3.226, 7.722, 2.29], [1.818, 9.318, 0.09], [3.971, 10.498, 1.531], [10.401, 0.524, 9.674], [1.524, 9.44, 2.991], [0.406, 4.114, 3.921], [6.257, 6.131, 9.137], [9.826, 6.428, 5.241], [7.179, 5.431, 3.564], [9.538, 5.916, 2.401], [9.985, 5.677, 10.011], [5.767, 6.955, 1.734]], "Ta": [[6.868, 4.178, 4.986], [1.482, 8.041, 1.443], [6.91, 10.209, 7.543], [0.467, 9.599, 8.885], [5.254, 7.358, 6.107], [8.316, 5.909, 9.216]], "Ti": [[3.43, 3.474, 4.002], [8.211, 2.738, 7.442], [0.943, 4.765, 10.037], [6.207, 3.67, 0.728], [9.828, 7.323, 3.641], [2.324, 3.717, 7.186], [3.243, 0.113, 10.204], [0.94, 5.087, 2.524], [5.721, 0.304, 1.148], [9.929, 0.099, 5.79], [8.175, 1.657, 2.607], [8.574, 9.196, 0.098], [4.091, 6.038, 1.793], [3.172, 8.258, 8.254], [10.53, 4.414, 5.687], [7.679, 6.228, 2.073], [2.574, 8.148, 4.311], [4.425, 5.185, 8.85], [0.13, 7.193, 6.814], [10.318, 10.226, 2.76], [7.461, 9.381, 4.074]]}}, "structure_relaxed_by_dft": {"cubic_cell_side_angstrom": 10.589, "positions_angstrom": {"Hf": [[5.711, 7.618, 10.432], [0.249, 2.019, 0.419], [5.163, 2.264, 8.092], [3.076, 0.278, 6.295], [2.733, 0.667, 3.051]], "O": [[7.794, 10.128, 5.869], [1.469, 6.296, 0.764], [1.008, 3.866, 1.102], [9.612, 9.129, 4.353], [3.911, 6.953, 4.794], [6.718, 0.038, 2.958], [1.385, 7.744, 8.333], [8.704, 3.966, 5.936], [6.634, 1.926, 1.257], [6.178, 8.475, 7.501], [4.458, 4.104, 7.446], [4.082, 6.234, 0.008], [2.545, 4.731, 8.933], [3.712, 8.868, 6.639], [5.18, 0.429, 7.056], [5.094, 3.784, 4.491], [6.518, 9.43, 0.561], [7.529, 4.904, 0.654], [0.86, 1.045, 2.22], [0.736, 5.5, 7.054], [3.369, 2.452, 2.483], [4.923, 0.881, 9.945], [10.053, 8.438, 9.96], [4.223, 8.789, 9.654], [10.223, 8.453, 1.868], [3.094, 1.726, 4.807], [0.295, 3.246, 9.391], [2.352, 10.191, 8.344], [6.319, 5.834, 6.017], [0.667, 3.052, 6.589], [5.301, 3.604, 9.719], [6.533, 2.944, 6.592], [1.088, 0.257, 5.714], [9.364, 0.85, 3.92], [4.109, 6.698, 7.72], [2.642, 4.32, 5.571], [7.488, 2.795, 3.806], [8.962, 6.825, 7.771], [2.229, 1.466, 10.526], [2.8, 5.03, 2.874], [8.981, 10.535, 1.442], [8.193, 4.091, 8.651], [9.205, 2.555, 1.509], [7.847, 7.369, 0.105], [7.108, 1.469, 8.411], [5.085, 4.411, 1.815], [3.156, 2.005, 7.519], [8.0, 7.884, 2.99], [1.089, 6.936, 3.29], [10.161, 9.291, 7.213], [3.425, 9.85, 4.444], [1.358, 7.956, 5.62], [6.102, 8.478, 4.803], [9.313, 1.362, 6.894], [7.957, 9.719, 9.068], [3.235, 7.73, 2.278], [1.804, 9.319, 0.069], [3.952, 10.49, 1.526], [10.365, 0.536, 9.647], [1.525, 9.435, 2.994], [0.435, 4.099, 3.925], [6.237, 6.134, 9.131], [9.813, 6.422, 5.223], [7.198, 5.38, 3.544], [9.554, 5.898, 2.396], [9.964, 5.673, 10.0], [5.778, 6.935, 1.752]], "Ta": [[6.852, 4.169, 5.0], [1.497, 8.035, 1.433], [6.907, 10.198, 7.519], [0.463, 9.594, 8.866], [5.235, 7.342, 6.1], [8.289, 5.905, 9.212]], "Ti": [[3.412, 3.475, 3.993], [8.204, 2.718, 7.451], [0.943, 4.776, 10.014], [6.21, 3.661, 0.723], [9.833, 7.33, 3.632], [2.31, 3.722, 7.185], [3.232, 0.125, 10.179], [0.92, 5.084, 2.522], [5.703, 0.309, 1.152], [9.917, 0.088, 5.772], [8.155, 1.654, 2.615], [8.558, 9.184, 0.107], [4.1, 6.028, 1.822], [3.156, 8.239, 8.235], [10.509, 4.392, 5.688], [7.69, 6.204, 2.069], [2.577, 8.143, 4.312], [4.433, 5.175, 8.856], [0.101, 7.176, 6.801], [10.308, 10.221, 2.756], [7.443, 9.352, 4.059]]}}, "run_times": ["melt and quench on the learned potential PET-MAD-S 1.6 (with VASP's single points, to correct its pressure), 6 runs (96 to 102 atoms): 2,948 to 4,370 s each on 4 vCPUs (Intel Xeon).", "r²SCAN+rVV10 relaxation in VASP, 6 runs (96 to 102 atoms): 369 to 581 s each on 16 vCPUs (AMD EPYC, Intel Xeon).", "r²SCAN response to a field in VASP, 4 runs (99 to 102 atoms): 1,182 to 3,050 s each on 16 vCPUs (AMD EPYC, Intel Xeon).", "r²SCAN+rVV10 force constants in VASP, 4 runs (99 to 102 atoms): 772 to 1,399 s each on 16 vCPUs (AMD EPYC, Intel Xeon).", "r²SCAN+rVV10 elastic constants in VASP, 6 runs (96 to 102 atoms): 1,273 to 2,746 s each on 16 vCPUs (AMD EPYC, Intel Xeon).", "HSE06 levels in VASP, 4 runs (99 to 102 atoms): 199 to 288 s each on 16 vCPUs (Intel Xeon).", "r²SCAN optical spectrum in VASP, 4 runs (99 to 102 atoms): 931 to 1,173 s each on 16 vCPUs (AMD EPYC)."]}